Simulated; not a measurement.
{"step": "Ni(iPr-dad)2* → Ni(CH3CH(CH3)NCHCHNC(CH3)CH3)(iPr-dad)* + H*", "covered_by": "C2H5*, 8 in the cell, or 4.9 a nm²", "abbreviations": {"iPr-dad": "1,4-diisopropyl-1,4-diazabutadiene, C8H16N2"}, "face": "NiAl(110)", "about": "Part of a network of reactions for the thermal atomic layer deposition of NiAl on itself. The slab was cut from the crystal at rev-vdW-DF2's lattice (a = 2.881 Å), and is 6.2 Å thick, with its lowest 50% of atoms held and Al and Ni outermost. In rev-vdW-DF2 it had the lowest surface energy of 8 endings of 5 low-index faces that aren't polar, each in its smallest cell, at chemical potentials midway between those of the film's equilibria with its two neighbouring solids. In rev-vdW-DF2's tests of this slab with Cl, CO and an adatom, a finer k-mesh than the energies' moved an energy of adsorption by up to 0.02 eV (1.2%), a wider cell (where the site was the same) by 0.01 eV (1.1%), and more held layers by 0.04 eV (2.9%), where the percentages are of those energies' mean size.", "method": "Plane-wave PAW DFT in our DFT code. rev-vdW-DF2 made the structures and vibrations, from starts that learned potentials proposed, and r²SCAN+rVV10, optB88-vdW and RPBE are single points on those structures. optB88-vdW is close kin to rev-vdW-DF2, so their agreement shows little. RPBE has no dispersion, so it binds large fragments too weakly, to the slab and to each other. A star marks what is adsorbed. Energies are electronic, with no zero-point energy unless they say so. PET-MAD ran with D3 dispersion. The slab is Al56Ni56, with its lowest 56 atoms held, in a cell of 1.64 nm² by 30 Å, with a dipole correction. Its k-mesh is 2×2 shifted for structures and 3×3 for energies, which are extrapolated from a Gaussian smearing of 0.2 eV. Each energy had a search for lower electronic states. rev-vdW-DF2's also tested for a magnet, and the other methods have spin only where it found one. In a bond or a structure the slab's atoms are marked (s) and the layer's (l), and z is from the slab's highest atom under the layer alone. Atoms count as bonded within 1.22 times the sum of their covalent radii plus 0.1 Å, and hollows of different stacking aren't told apart. Wavenumbers are with the slab held still, so by the reduced mass the stretch of a bond to one of its atoms is too low, by up to about half where that atom is much the lighter. The layer is held still too, so the stretch of a heavy atom's bond to one of its light atoms can be several times too low. The layer's copies are spectators, and whatever the equation names is added to them. Every structure has that same count, which stay whole on the slab but are arranged anew, and its energy is taken against the layer alone, as its own search arranged it, which needn't be the lowest way. What is added can squeeze the spectators into the rest of a small cell, which can cost more than on a wide face at this coverage. Only a metal atom that is added, bare or in a complex, may bond to spectators, and not if one of its ligands is their like. Any other bond to one counts as another species, and so as another step. Whether such a layer would form, or last at a process's temperature, isn't tested here. Each reactant and product is at its lowest found, in a cell of its own with the whole layer. But Ni(iPr-dad)2* was sought by landing the free molecule, so a lower form may lie behind a barrier. A path may pass through such a form, and the values still count from the given one.", "the_layer_alone_in_rev-vdW-DF2": {"copies_by_their_bonds": {"C to 1 Al": 5, "C to 1 Al and 1 Ni": 2, "C to 1 Ni": 1}}, "search": "The learned potential PET-MAD began 18 scans and 40 guesses with the bonds half made, tried tops in 80 further arrangements of the spectators, and refined the lowest. DFT tried 3 of its lowest paths, and a lower one may exist. Moves between sites, of the spectators too, are taken to be faster than the step.", "known_errors": ["Against 15 barriers of small molecules on Ru, Rh, Ir and NiAl, derived from measurements (three are those of functionals that match molecular beams, one of them RPBE), the mean absolute error was 0.41 eV (46% of the mean size) in rev-vdW-DF2, 0.50 (55%) in r²SCAN+rVV10, 0.35 (39%) in optB88-vdW and 0.16 (18%) in RPBE. On average rev-vdW-DF2 put the 7 from the gas 0.56 eV (77%) too low, the 5 splittings on the surface 0.29 eV (31%) too low and the 3 recombinations 0.28 eV (22%) too high. In rev-vdW-DF2, 29 differences between them of over 0.2 eV (0.87 on average) were 58% off, and 86% had the right sign. So rev-vdW-DF2 missed our pass mark (0.2 eV and 25%, with differences under 50% off and 85% right in sign). RPBE met it. Trends between faces are barely tested. No measured case had a halogen, a precursor or a large ligand, or was on Mo or a silicide.", "In all 26 whole reactions that were checked against tabulated enthalpies (of metal halides, carbonyls and RuO₄), all four methods put the way from the gaseous precursor to the film too far uphill, by a mean 1.6 to 1.9 eV a molecule (47% to 57% of the mean size). Their spread doesn't show this error, and how it's shared among the steps is unknown.", "That check is of clean faces. Among spectators only two values were checked, water's binding among O on Ru and CO's barrier to burning among O on Rh (with 0.44 of a layer, against the measured 0.5), and the mean absolute error was 0.18 eV (20% of the mean size) in rev-vdW-DF2, 0.33 (37%) in r²SCAN+rVV10, 0.18 (21%) in optB88-vdW and 0.27 (30%) in RPBE. These are too few for a pass.", "A lower arrangement may exist. A fragment that is no step's reactant has seldom had such a start.", "Of 161 random states and tops on covered faces, a search twice as long from another seed found one lower by over 0.1 eV for 29 (18%), by 1.12 eV at most, and only a higher one for 25. It found one for 1 of the 2 that had none.", "In 14 random cases with no spin in the narrower cells, VASP's r²SCAN+rVV10 gave the saddles' heights over their two ends within 0.008 eV of this program's on average (1.0% of their mean size), and 0.04 eV at worst."], "outcome": "The top is a saddle that was converged on DFT's forces, with a negative curvature along its mode. DFT relaxations from its two sides gave the structures before and after it. Those could stop at 0.05 eV/Å, so either may be a shelf and no true minimum.", "top_above_the_reactants_eV": {"covered": {"rev-vdW-DF2": 1.56, "r²SCAN+rVV10": 1.32, "optB88-vdW": 1.57, "RPBE": 2.67, "range": "1.35 eV, 76% of their mean size (0.25 eV without RPBE)"}, "clean": {"rev-vdW-DF2": 0.88, "r²SCAN+rVV10": 0.95, "optB88-vdW": 0.98, "RPBE": 0.87}}, "top_above_the_free_molecule_eV": {"covered": {"rev-vdW-DF2": 0.77, "r²SCAN+rVV10": 0.54, "optB88-vdW": 0.41, "RPBE": 3.37, "range": "2.96 eV, 233% of their mean size (0.36 eV without RPBE)", "signs": "agree"}, "clean": {"rev-vdW-DF2": -0.88, "r²SCAN+rVV10": -1.08, "optB88-vdW": -0.97, "RPBE": 1.69}}, "rise_of_the_top_from_the_clean_face_eV": {"rev-vdW-DF2": 1.65, "r²SCAN+rVV10": 1.62, "optB88-vdW": 1.39, "RPBE": 1.68, "range": "0.29 eV, 18% of their mean size (0.26 eV without RPBE)", "signs": "agree"}, "rates": {"about": "By transition-state theory, at kT/h over the highest in free energy of the top and the two sides, with no tunnelling, diffusion or count of equivalent paths. Where two fragments meet, a constant is per site, and is to be multiplied by both coverages. The adsorbate's atoms vibrate harmonically on a rigid slab, with imaginary modes and those under 50 cm⁻¹ raised to that, which understates the entropy of what is loosely bound. They leave out the layer's own vibrations and the entropy of its arrangements. The products apart have no energy here, so no rise to them is counted.", "°C": [200, 300, 400], "forward": {"rev-vdW-DF2_zero_point_change_to_the_top_eV": -0.21, "rev-vdW-DF2_prefactor_over_the_top_at_300_°C_per_s": "2.2e+12", "log10_rate_constant_per_s": {"rev-vdW-DF2": [-2.1, 0.5, 2.4], "r²SCAN+rVV10": [0.5, 2.6, 4.1], "optB88-vdW": [-2.2, 0.4, 2.3], "RPBE": [-13.9, -9.2, -5.9], "range": [14.4, 11.8, 10.0], "range_without_RPBE": [2.7, 2.2, 1.8]}}, "from_the_gas": {"about": "Of an ideal gas that is trapped at every collision, and then either leaves or takes this step, on 15 sites a nm². It assumes a free way to where the path begins, which may be a ready hole in the layer, so the real chance may be orders of magnitude lower.", "collisions_per_site_and_s_at_10_Pa": [4400.0, 4000.0, 3700.0], "log10_chance_per_collision_if_the_way_in_is_free": {"rev-vdW-DF2": [-13.9, -12.6, -11.6], "r²SCAN+rVV10": [-11.4, -10.5, -9.8], "optB88-vdW": [-10.1, -9.4, -8.9], "RPBE": [-41.6, -35.4, -31.0], "range": [31.5, 26.0, 22.1], "range_without_RPBE": [3.8, 3.2, 2.7]}}}, "in_rev-vdW-DF2": {"apart": {"Ni(iPr-dad)2*": "it lies clear of the slab"}, "along_the_path": {"before": {"eV_against_the_top_on_the_structures_mesh": -1.22, "parting_C44–H45_Å": 1.11, "bonded": "it lies clear of the slab"}, "top": {"eV_against_the_top_on_the_structures_mesh": 0.0, "parting_C44–H45_Å": 1.86, "bonded": "H to 1 Ni"}, "after": {"eV_against_the_top_on_the_structures_mesh": -0.75, "parting_C44–H45_Å": 3.55, "bonded": "H to 1 Al and 2 Ni"}}, "at_the_top": {"bonds_to_the_slab_Å": {"H45–Ni(s)": [1.61]}, "own_bonds_Å": {"C2–C6": 1.53, "C6–C8": 1.53, "Ni1–N12": 1.91, "C6–N12": 1.48, "N12–C13": 1.33, "C13–C15": 1.4, "Ni1–N17": 1.88, "C15–N17": 1.33, "N17–C18": 1.47, "C18–C20": 1.53, "C18–C24": 1.53, "C28–C32": 1.53, "C32–C34": 1.53, "Ni1–N38": 1.88, "C32–N38": 1.47, "N38–C39": 1.34, "C39–C41": 1.39, "Ni1–N43": 1.97, "C41–N43": 1.37, "N43–C44": 1.36, "C44–C46": 1.5, "C44–C50": 1.49}, "bader_charge_e": -0.05, "bader_charges_e": {"Ni1": 0.87, "C2": 0.02, "C6": 0.35, "C8": 0.02, "N12": -1.04, "C13": 0.47, "C15": 0.47, "N17": -1.06, "C18": 0.36, "C20": 0.02, "C24": 0.03, "C28": 0.02, "C32": 0.37, "C34": 0.01, "N38": -1.08, "C39": 0.47, "C41": 0.37, "N43": -1.12, "C44": 0.44, "C46": 0.01, "C50": 0.01}, "work_function_eV": {"the_layer_alone": 4.01, "with_it": 3.45}, "moment_of_the_cell_μB": 0.41, "wavenumbers_cm-1": "395i 29 37 38 50 58 65 66 70 83 92 99 106 110 124 134 143 155 169 175 195 213 224 230 232 244 249 258 264 267 277 285 295 307 313 320 374 385 393 405 406 423 448 481 488 507 512 550 577 590 611 621 637 689 693 710 737 796 819 828 847 848 857 900 902 903 904 921 923 923 937 939 963 974 1013 1030 1060 1073 1085 1097 1109 1113 1131 1138 1145 1148 1154 1160 1187 1219 1242 1246 1261 1294 1302 1305 1323 1329 1334 1340 1341 1342 1345 1360 1362 1363 1367 1381 1405 1415 1423 1428 1430 1431 1432 1434 1435 1439 1443 1446 1447 1449 1455 1455 1458 1465 1480 1502 2872 2877 2931 2931 2936 2938 2941 2943 2946 2953 2972 2980 2987 2996 3001 3003 3006 3012 3014 3014 3015 3016 3020 3023 3028 3048 3050 3064 3081 3088 3099", "to_the_nearest_spectators_Å": ["H48–H(l) 1.98", "H7–H(l) 2.10", "H11–H(l) 2.10"], "structure_Å": "Ni1 0.00 0.00 5.11; C2 -3.57 0.58 6.98; H3 -4.61 0.26 6.81; H4 -3.60 1.48 7.61; H5 -3.04 -0.21 7.53; C6 -2.90 0.87 5.63; H7 -3.02 0.00 4.98; C8 -3.59 2.06 4.93; H9 -3.48 2.98 5.52; H10 -4.66 1.84 4.83; H11 -3.17 2.23 3.93; N12 -1.44 1.07 5.76; C13 -1.03 2.05 6.58; H14 -1.73 2.72 7.08; C15 0.36 2.13 6.76; H16 0.83 2.87 7.41; N17 1.05 1.19 6.12; C18 2.47 0.99 6.42; H19 2.91 0.51 5.53; C20 3.25 2.28 6.70; H21 3.06 3.03 5.92; H22 4.33 2.06 6.72; H23 2.98 2.71 7.68; C24 2.60 -0.01 7.57; H25 3.66 -0.24 7.77; H26 2.16 0.40 8.49; H27 2.08 -0.95 7.33; C28 -1.11 -2.32 7.41; H29 -0.24 -2.99 7.50; H30 -0.80 -1.30 7.68; H31 -1.88 -2.66 8.12; C32 -1.64 -2.34 5.97; H33 -2.52 -1.68 5.92; C34 -2.13 -3.74 5.58; H35 -2.45 -3.78 4.53; H36 -1.35 -4.51 5.74; H37 -2.99 -4.01 6.21; N38 -0.64 -1.77 5.07; C39 0.11 -2.57 4.29; H40 -0.08 -3.64 4.23; C41 1.15 -1.98 3.59; H42 1.81 -2.56 2.94; N43 1.26 -0.63 3.73; C44 2.28 0.04 3.12; H45 1.87 -0.01 1.30; C46 3.60 -0.65 2.93; H47 4.29 -0.01 2.36; H48 3.54 -1.62 2.41; H49 4.07 -0.84 3.92; C50 2.37 1.52 3.25; H51 3.26 1.82 3.84; H52 2.53 1.97 2.25; H53 1.48 1.96 3.70; Ni(s) 1.80 0.20 -0.29; H(l) 3.91 -3.31 1.45; H(l) -2.67 -1.31 3.38; H(l) -1.94 2.27 2.24"}}, "notes": ["Ni(iPr-dad)2* is bound differently on the clean face (Ni to 2 Al and 1 Ni; N to 1 Al (×2); C to 1 Ni), so the two faces' values are of unlike states.", "In RPBE the reactant lies above the free molecule at this structure, so barriers and rates from that state mean little there."], "run_times": ["a search for a fragment's layers with the learned potential PET-MAD (238 atoms): 16,288 s on 16 vCPUs (Intel Xeon).", "anneals by molecular dynamics, and relaxations with a learned potential, and not DFT (168 atoms): 111 s on one shared H100.", "relaxations with a learned potential, and not DFT (168 atoms): 2 s on one shared H100.", "rev-vdW-DF2 relaxation of a slab in our DFT code, 4 runs (168 atoms): 403 to 676 s each on 16 vCPUs (AMD EPYC, Intel Xeon).", "rev-vdW-DF2 single point on a slab in our DFT code, with a search for lower electronic states, 2 runs (168 atoms): 51 to 337 s each on 16 vCPUs (AMD EPYC).", "a search for a fragment's poses with the learned potential PET-MAD (165 atoms): 1,870 s on 16 vCPUs (AMD EPYC).", "a search for a step's saddles with the learned potential PET-MAD, 2 runs (165 to 221 atoms): 3,337 to 5,244 s each on 16 vCPUs (AMD EPYC).", "a search for a fragment's poses among spectators with the learned potential PET-MAD (221 atoms): 1,438 s on 16 vCPUs (AMD EPYC).", "rev-vdW-DF2 search for a saddle and its ends in our DFT code, with the learned potential PET-MAD choosing the steps (221 atoms): 10,558 s on 16 vCPUs (Intel Xeon).", "a run of our DFT code that needed more memory (168 atoms): 612 s on 16 vCPUs (AMD EPYC).", "rev-vdW-DF2 single point on a slab in our DFT code, with a search for lower electronic states, 2 runs (168 to 221 atoms): 510 to 639 s each on 32 vCPUs (AMD EPYC, Intel Xeon).", "r²SCAN+rVV10 single point on a slab in our DFT code, with a search for lower electronic states (168 atoms): 457 s on 16 vCPUs (Intel Xeon).", "optB88-vdW single point on a slab in our DFT code, with a search for lower electronic states (168 atoms): 176 s on 16 vCPUs (Intel Xeon).", "RPBE single point on a slab in our DFT code, with a search for lower electronic states (168 atoms): 138 s on 16 vCPUs (Intel Xeon).", "r²SCAN+rVV10 single point on a slab in our DFT code, with a search for lower electronic states (221 atoms): 687 s on 32 vCPUs (AMD EPYC).", "optB88-vdW single point on a slab in our DFT code, with a search for lower electronic states (221 atoms): 407 s on 32 vCPUs (AMD EPYC).", "RPBE single point on a slab in our DFT code, with a search for lower electronic states (221 atoms): 335 s on 32 vCPUs (Intel Xeon).", "rev-vdW-DF2 force constants of an adsorbate by finite differences in our DFT code, 9 runs (221 atoms): 1,220 to 4,180 s each on 16 vCPUs (AMD EPYC, Intel Xeon)."]}